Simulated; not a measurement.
{"formula": "Ca5Y3S8", "space_group": "R-3m", "property": "electric field gradients and quadrupole couplings", "method": {"name": "r²SCAN", "program": "dft", "known_error": "In our tests on 74 crystals, 83 quadrupole couplings of various elements lay typically 10% from the measured ones, and within 25% four times in five, though small ones can be far off."}, "notes": ["The gradients are for atoms at rest. Vzz is the tensor's principal value of largest size. A coupling is the size of eQVzz/h, for the isotope's tabulated quadrupole moment Q (Stone, IAEA, INDC(NDS)-0833, 2021). A site's number counts its element's sites in the structure's order."], "caution": "Some of these results are doubtful; see the notes after them.", "structure": {"cell": {"a": 7.918, "c": 19.541}, "sites": [["Ca", "3a", 0, 0, 0], ["Ca", "3b", 0, 0, 0.5], ["Ca", "9d", 0.5, 0, 0.5], ["Y", "9e", 0.5, 0, 0], ["S", "6c", 0, 0, 0.2516], ["S", "18h", 0.1652, 0.8348, 0.5848]], "relaxed_in": "r²SCAN", "starting_structure": "a calculated one from the Alexandria database"}, "values": {"sites": {"Ca1": {"Vzz_1e21_V_per_m2": 0.07, "asymmetry": 0.0, "isotope": "43Ca", "quadrupole_coupling_size_MHz": 0.069, "highest_NQR_line_MHz": 0.015}, "Ca2": {"Vzz_1e21_V_per_m2": -0.17, "asymmetry": 0.0, "isotope": "43Ca", "quadrupole_coupling_size_MHz": 0.167, "highest_NQR_line_MHz": 0.036}, "Ca3": {"Vzz_1e21_V_per_m2": -0.13, "asymmetry": 0.3, "isotope": "43Ca", "quadrupole_coupling_size_MHz": 0.126, "highest_NQR_line_MHz": 0.027}, "Y": {"Vzz_1e21_V_per_m2": 0.09, "asymmetry": 0.9}, "S1": {"Vzz_1e21_V_per_m2": -0.04}, "S2": {"Vzz_1e21_V_per_m2": -0.73, "asymmetry": 0.07, "Vzz_axis": "towards a neighbouring Ca", "isotope": "33S", "quadrupole_coupling_size_MHz": 1.22, "highest_NQR_line_MHz": 0.609}}}, "ground_state": {"method": "r²SCAN", "program": "dft", "energy_above_hull_meV_per_atom": 18, "magnetic_order": "none"}, "notes_on_the_results": {"notes": ["At S1, a coarser mesh of k-points changes the gradient by 79%.", "By Löwdin's projections, S1's p orbital along the axis of Vzz holds 1.61 electrons, and the two across it 1.61 each on average; S2's p orbital along the axis of Vzz holds 1.64 electrons, and the two across it 1.62 each on average. These counts move charge from anions to cations, so they compare only between sites with like neighbours, and to about 0.03 electron. In our tests an imbalance of under 0.2 electron followed the gradient poorly.", "At Ca1, Ca2, Ca3 and Y, a coarser mesh of k-points may change the gradient by up to a quarter, or by 0.04 × 10²¹ V/m² where it is small.", "At S1 the asymmetry comes out as 0.00, with Vzz along c, and 33S's coupling and highest NQR line as 0.066 and 0.033 MHz. Only Vzz is given as a value, and it shows only that the gradient is near zero, since in a metal so small a one may be mostly the k-mesh's noise.", "Where the asymmetry is near 1, Vzz's sign and axis say little."]}, "run_times": {"this_property": ["r²SCAN single point with electric field gradients, 2 runs (16 atoms): 7 s (320 k-points) and 9 s (8×8×8 k-mesh) on 16 vCPUs (AMD EPYC).", "r²SCAN single point (16 atoms, 320 k-points): 9 s on 16 vCPUs (AMD EPYC).", "Together these used 6.7 vCPU-minutes."]}}